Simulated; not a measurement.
{"formula": "Sr3GaRhO6", "space_group": "R-3c", "property": "surface energy and band edges", "of": {"face": "(0 1 -1 2)", "termination": "half a plane of SrGa, with O at 0.48 Å beneath it as cut"}, "method": {"name": "r²SCAN on a slab, with HSE06 for the band edges that are marked so", "program": "dft", "known_error": "In our tests on ten faces, ionisation energies were on average 0.4 eV off in HSE06 and 0.8 in r²SCAN, and up to 1.1 and 1.7 too low (MgO), and seven faces' affinities 0.3 and 0.4 eV off on average, and up to 0.9 and 1.2; the surface energy is untested."}, "notes": ["The band edges given are the crystal's own.", "The surface stress is rough: in our test on one face of a metal, it went from 0.8 to 1.9 N/m with the mesh and the thickness.", "The cut leaves half of one plane on each side, and a face that ends in a whole plane can have very different values.", "The cut breaks 18.9 Sr–O (2.47 to 2.74 Å) and 9.5 Ga–O (2.07 Å) bonds per nm², for the two new faces together.", "The slab is bare and stoichiometric. A learned potential (PET-OMat) chose its cut and starting positions, from which r²SCAN relaxed it, with its middle held. A reconstruction may have been missed.", "The remaining notes are on the crystal's structure and ground state.", "In our tests on compounds of Rh, Ir, Pd, Pt or Au with oxygen or a halogen, the gap in r²SCAN was typically 30 to 50% narrower than HSE06's, which may itself be too wide."], "caution": "Some of these results are doubtful; see the notes after them.", "values": {"surface_energy_J_per_m2": 1.48, "ionisation_energy_eV": 3.6, "electron_affinity_eV": 0.87, "ionisation_energy_hse06_eV": 4.04, "electron_affinity_hse06_eV": 0.13, "work_function_eV": 3.47, "gap_at_face_eV": 0.0, "tensile_surface_stress_averaged_over_directions_N_per_m": 0.2, "outer_atoms_move_out_from_slab_middle_A": {"Sr": -0.04, "Ga": -0.11}}, "structure": {"cell": {"a": 9.548, "c": 11.073}, "sites": [["Sr", "18e", 0.3707, 0, 0.25], ["Ga", "6a", 0, 0, 0.25], ["Rh", "6b", 0, 0, 0], ["O", "36f", 0.0196, 0.1681, 0.3765]], "relaxed_in": "r²SCAN", "starting_structure": "a guess, made by putting other elements into another crystal's structure, and relaxing or resizing it with learned potentials", "slab": {"atoms": 110, "thickness_A": 23.0, "surface_cell": {"a": 6.63, "b": 9.55, "gamma": 90.0}}}, "ground_state": {"method": "r²SCAN", "program": "dft", "energy_above_hull_meV_per_atom": 0, "magnetic_order": "none"}, "notes_on_the_results": {"notes": ["The face has states of its own at the Fermi level. Moments or a larger reconstruction could open a gap and lower the energy.", "HSE06 was run on a mesh that is coarse for a slab with no gap, so its band edges are less sure.", "HSE06 changes the step in potential across the face by 0.5 eV, far more than usual, so its band edges are less sure.", "Another cut of this face, which the learned potential puts about as low or lower, wasn't calculated to the end or failed a check."]}, "run_times": {"this_property": ["The learned potential PET-OMat, first guess at the structure, which DFT may not use (22 atoms): 11 s on 4 vCPUs (Intel Xeon).", "The learned potential PET-OMat, screening and relaxations of candidate slabs, 4 runs: from 89 s (at most 128 atoms, 1 face) to 6.1 min (at most 128 atoms, 12 faces) on 16 vCPUs (AMD EPYC), summing to 14 min.", "r²SCAN relaxation in a fixed cell, 8 runs (cell with vacuum): from 31 s (66 atoms, 6 k-points, 6 steps) to 8.2 min (132 atoms, 16 k-points, 7 steps) on 16 vCPUs (Intel Xeon), summing to 25 min.", "r²SCAN single point, 16 runs: from 9 s (66 atoms, 4 k-points, cell with vacuum) to 11 min (66 atoms, 81 k-points, cell with vacuum) on 16 vCPUs, summing to 46 min.", "r²SCAN single point, 3 runs (22 atoms): from 17 s (4×4×4 k-mesh) to 30 s (72 k-points) on 4 vCPUs (Intel Xeon), summing to 75 s.", "r²SCAN single point with band energies, 3 runs (cell with vacuum): from 90 s (110 atoms, 12 k-points, bands at 17 k-points) to 9.9 min (110 atoms, 54 k-points, bands at 17 k-points) on 16 vCPUs, summing to 17 min.", "r²SCAN single point with band energies (22 atoms, 32 k-points, bands at 1 k-point): 14 s on 4 vCPUs (Intel Xeon).", "HSE06 single point with band energies (22 atoms, 32 k-points, bands at 1 k-point): 32 s on 16 vCPUs (AMD EPYC).", "HSE06 single point, 3 runs (cell with vacuum): from 2.4 min (66 atoms, 4 k-points) to 20 min (88 atoms, 9 k-points) on 16 vCPUs, summing to 29 min.", "Together these used 35 vCPU-hours.", "These runs were for 5 cuts of its faces together."]}}